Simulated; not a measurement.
{"formula": "NiPt3Al", "space_group": "Cmcm", "property": "electric field gradients and quadrupole couplings", "method": {"name": "r²SCAN", "program": "our DFT code", "known_error": "These runs use our DFT code's usual PAW data, as the ground state did."}, "notes": ["The gradients are for atoms at rest. Vzz is the tensor's principal value of largest size. A coupling is the size of eQVzz/h, for the isotope's tabulated quadrupole moment Q (Stone, IAEA, INDC(NDS)-0833, 2021). A site's number counts its element's sites in the structure's order.", "Spin–orbit coupling is left out, which can move the gradients at and beside Pt. In our tests it moved some heavy elements' by next to nothing, and Bi's in Bi₂Se₃ by over half.", "The gradients are those of the magnetic state, whose order, uneven filling of the orbitals or slight distortion can give a site a gradient or an asymmetry that the structure's symmetry forbids. Where it makes a site's atoms differ, the largest is given. An NQR line leaves out the hyperfine field of that order, which would split it.", "The remaining notes are on the crystal's structure and ground state.", "r²SCAN can give a metal moments that are too large, or that the real one lacks, and can choose the wrong order."], "caution": "Some of these results are doubtful; see the notes after them.", "values": {"sites": {"Ni": {"Vzz_1e21_V_per_m2": -5.96, "asymmetry": 0.03, "isotope": "61Ni", "quadrupole_coupling_size_MHz": 23.4, "highest_NQR_line_MHz": 11.7}, "Pt1": {"Vzz_1e21_V_per_m2": 8.2, "asymmetry": 0.35, "Vzz_axis": "along b"}, "Pt2": {"Vzz_1e21_V_per_m2": 16.7, "asymmetry": 0.01, "Vzz_axis": "along b"}, "Pt3": {"Vzz_1e21_V_per_m2": 5.84, "asymmetry": 0.7, "Vzz_axis": "along b"}, "Al": {"Vzz_1e21_V_per_m2": -0.76, "asymmetry": 0.43, "isotope": "27Al", "quadrupole_coupling_size_MHz": 2.7, "highest_NQR_line_MHz": 0.784}}}, "structure": {"cell": {"a": 3.927, "b": 18.12, "c": 3.92}, "sites": [["Ni", "4c", 0, 0.1522, 0.25], ["Pt", "4c", 0, 0.559, 0.25], ["Pt", "4c", 0, 0.7497, 0.25], ["Pt", "4c", 0, 0.9432, 0.25], ["Al", "4c", 0, 0.3487, 0.25]], "relaxed_in": "r²SCAN", "starting_structure": "a calculated one from the Alexandria database"}, "ground_state": {"method": "r²SCAN", "program": "our DFT code", "energy_above_hull_meV_per_atom": 10, "magnetic_order": "ferromagnetic"}, "notes_on_the_results": {"notes": ["By Löwdin's projections in our DFT code, Pt1's d orbitals hold 9.03 electrons, and dxy + dx²−y² − (dxz + dyz)/2 − dz² is −0.04, with z along the axis of Vzz; Pt2's d orbitals hold 9.05 electrons, and dxy + dx²−y² − (dxz + dyz)/2 − dz² is −0.07, with z along the axis of Vzz; Pt3's d orbitals hold 9.03 electrons, and dxy + dx²−y² − (dxz + dyz)/2 − dz² is −0.05, with z along the axis of Vzz. These counts move charge from anions to cations, so they compare only between sites with like neighbours, and to about 0.03 electron. A positive imbalance makes Vzz more positive, but uneven p orbitals, which aren't counted, often outweigh it.", "The gradient at Pt1, Pt2 and Pt3 is what is left of large parts that cancel.", "The gradient at Ni is less sure than the known error says. In our repeats of gradients over 0.3 × 10²¹ V/m² that passed our other checks, our DFT code's and VASP's sizes differed by over a quarter at 17 of 48 sites of Ni, against 4% of the sites of most other elements.", "At Ni and Al, a coarser mesh of k-points may change the gradient by up to a quarter, or by 0.04 × 10²¹ V/m² where it is small.", "We haven't compared a gradient at Pt1, Pt2 and Pt3 with measurement, so the known error doesn't cover it."]}, "run_times": {"this_property": ["Our DFT code, r²SCAN single point with electric field gradients (10 atoms, 2,700 k-points, spin-polarised): 2.4 min on 16 vCPUs (Intel Xeon).", "Our DFT code, r²SCAN single point with electric field gradients on a coarser k-mesh as a check (10 atoms, 1,404 k-points, spin-polarised): 48 s on 16 vCPUs (Intel Xeon).", "Our DFT code, r²SCAN single point (10 atoms, 1,536 k-points, spin-polarised): 62 s on 16 vCPUs (AMD EPYC).", "Together these used 67 vCPU-minutes."]}}